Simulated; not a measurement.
{"material": "amorphous SiO₂/largely crystalline HfO₂ with an oxide layer of 75% Pm and 25% Ce", "family": "dipole layers between amorphous silica and largely crystalline hafnia", "design": {"dopant": "Ce", "codopant": "Pm", "share": 75}, "added_cations_1e14_per_cm2": {"Ce": 1.81, "Pm": 5.44}, "method": "Learned potentials made this structure. NEP89 quenched the two films, and PET-MAD relaxed them, and then, with every mass set to 25 u, melted the middle of the stack at 5000 K, held it at 3200 K for 4.5 ps, cooled it to 1400 K in 9 ps and then to 100 K, and relaxed it. r²SCAN in our DFT code at 500 eV (PAW, Γ point, dipole correction) then relaxed it for up to 12 steps, towards 0.12 eV/Å. Atoms tagged 0 stayed where the potentials put them, and those tagged 2 moved as one body. The undoped stacks' and crystalline oxides' values were calculated beforehand in our DFT code, with the same PAW files. A threshold shift is the vacuum step of a blank, which is the same stack with a layer of HfO₂, less this stack's. The learned potential is poor for open 4f shells, so it melted La in place of Pm, and only the DFT relaxation tells the two apart. There Pm is trivalent, with its 4f electrons held in the core, so their levels are left out of the gap.", "check_against_measurements": "This method missed its check: for six elements, differences between mean shifts were 0.32 V off, where 0.25 was allowed and predicting no change gives 0.44. That supports a large change's direction, and not its size. The other quantities are unchecked. No measured shift was compared for Ce. No measured shift was compared for Pm.", "limits": "There is no silicon channel, gate metal or fixed charge, and the layer was put at the interface by hand. The potentials have no explicit long-range electrostatics. PET-MAD's energies favour large dipoles more than r²SCAN's do, so it probably exaggerates differences between layers. The slab's free faces can set its gap. The melt's height is fixed by an assumed volume for each oxide, which the added thickness mostly repeats.", "note": "This is one small glass. Its step scatters from glass to glass by 0.6 to 1.2 V, depending on the layer, so only the mean of many is a prediction. A state's shares are as our DFT code divides it among the atoms, and another division would give other shares.", "caution": "Some of these results are doubtful; see the notes after them.", "zero_of_the_shifts": "The blank only adds HfO₂ to HfO₂, which should shift nothing, yet its vacuum step lies 0.26 ± 0.05 V from that of the stack with no layer, for an unknown cause. So the zero of these shifts is unsure by about that much, and those from the blank were mostly more negative than the measured ones.", "threshold_shift_of_all_cells_V": {"mean": -0.546, "standard_error": 0.064, "cells": 127, "mean_from_the_stack_with_no_layer": -0.279}, "r2SCAN": {"vacuum_step_hafnia_less_silica_eV": -1.193, "slab_gap_eV": 0.82, "highest_filled_state_shares": {"O": 0.95, "Si": 0.03, "Hf": 0.0, "Ce": 0.0, "Pm": 0.01}, "lowest_empty_state_shares": {"O": 0.04, "Si": 0.0, "Hf": 0.0, "Ce": 0.96, "Pm": 0.0}, "threshold_shift_V": -0.366, "largest_force_left_eV_per_angstrom": 0.101, "dopants": {"Ce": {"effective_coordination_number": 4.45, "oxygen_bond_angstrom": 2.226, "share_of_its_oxygens_on_Si": 0.55, "share_of_its_oxygens_on_Hf": 0.45}, "Pm": {"effective_coordination_number": 5.41, "oxygen_bond_angstrom": 2.402, "share_of_its_oxygens_on_Si": 0.44, "share_of_its_oxygens_on_Hf": 0.67}}, "Si_O_Si_bridges": 41, "oxygens_on_one_Si": 15, "O_O_bonds": 0}, "structure_from_the_learned_potentials": {"cell_angstrom": [10.5, 10.5, 29.0], "elements": "O O Si O O O O Si Si O O Si O O O Si O O Si Si Si O O Si O O O Si O O Si Si O O O O O Si Si O O O Si Si O O Si O O Si O O O O O O O O O Si O Si Si O O O O Si Si O O Si O Hf O Hf O Hf Hf O O Hf Hf O O O O Hf O O O O O O O Hf O Hf O Hf O Hf O O Hf O O Hf O O O Hf O Hf O O O O O Hf O O O Hf O O O O Hf Hf O Hf Hf Hf O O O Hf O O O O O Hf O Ce O O O O Pm Pm Ce O Pm O O O O Pm Pm O Pm O O", "tags": "011101000101001110010010000011001100010010101110111010100001101011110111112211121121222211222112111112122111222222221111121112121221121222211222111111111111111111111", "positions_angstrom": [[2.293, 9.936, 7.004], [8.174, 0.42, 9.447], [5.539, 8.132, 11.238], [1.512, 9.084, 11.927], [10.026, 10.475, 7.209], [10.346, 7.755, 15.609], [7.614, 9.796, 5.901], [3.198, 8.731, 6.41], [0.568, 2.601, 8.477], [3.908, 2.427, 13.672], [9.346, 1.275, 5.112], [2.989, 9.85, 11.967], [1.461, 1.271, 8.485], [9.196, 4.045, 5.244], [5.841, 1.04, 10.595], [6.582, 5.81, 9.552], [8.071, 6.39, 9.86], [6.15, 9.936, 8.056], [1.002, 10.329, 7.904], [5.632, 2.717, 10.144], [3.392, 6.002, 7.286], [3.493, 7.612, 7.563], [5.764, 3.068, 11.918], [0.441, 7.893, 5.61], [5.853, 1.203, 6.094], [0.282, 7.858, 7.251], [1.754, 5.787, 7.353], [6.083, 5.442, 6.552], [5.566, 6.69, 10.507], [6.541, 9.201, 10.499], [0.398, 6.431, 8.062], [9.341, 2.633, 6.033], [10.079, 2.551, 13.766], [4.03, 2.848, 9.902], [2.081, 8.043, 5.338], [0.166, 2.857, 6.935], [4.703, 9.292, 5.928], [3.049, 4.096, 9.564], [6.062, 10.117, 6.44], [10.09, 9.16, 5.028], [2.621, 4.617, 11.009], [6.029, 2.026, 8.555], [2.902, 5.421, 13.966], [9.2, 10.286, 5.804], [0.887, 9.4, 9.275], [1.575, 3.714, 8.978], [0.336, 9.375, 10.802], [9.614, 5.577, 7.466], [8.236, 1.961, 11.603], [5.038, 3.557, 13.298], [9.876, 2.475, 9.59], [6.267, 6.156, 7.995], [4.085, 8.887, 11.207], [4.55, 5.86, 6.085], [10.245, 0.358, 11.12], [10.116, 6.56, 5.098], [7.469, 5.895, 5.778], [5.995, 3.833, 6.556], [8.076, 2.392, 7.013], [6.598, 0.024, 9.5], [3.562, 9.944, 13.514], [9.087, 5.544, 5.889], [9.094, 1.303, 10.442], [3.85, 4.76, 8.256], [9.679, 8.254, 11.055], [1.511, 4.629, 13.713], [9.342, 5.771, 12.019], [9.446, 6.663, 10.692], [6.465, 2.39, 7.038], [6.444, 4.212, 9.859], [0.221, 6.422, 9.65], [0.108, 1.713, 15.056], [0.153, 1.876, 18.952], [4.543, 0.721, 19.857], [4.72, 0.654, 21.962], [8.212, 1.916, 23.541], [7.437, 2.434, 16.52], [1.287, 5.779, 19.758], [3.062, 8.74, 18.155], [6.458, 3.067, 23.97], [2.645, 7.024, 13.872], [7.548, 0.511, 15.976], [9.958, 4.501, 22.439], [1.476, 4.698, 18.002], [4.719, 5.903, 21.957], [9.965, 0.625, 23.915], [1.209, 0.659, 21.958], [4.714, 7.163, 23.538], [7.839, 0.077, 18.038], [6.099, 8.189, 12.776], [9.968, 8.316, 23.968], [8.215, 8.632, 22.155], [4.717, 8.63, 22.15], [6.327, 10.061, 20.232], [1.499, 0.957, 14.592], [4.713, 1.916, 23.541], [7.263, 8.863, 16.444], [4.897, 4.136, 19.632], [7.664, 10.11, 14.015], [7.111, 4.381, 16.282], [5.097, 4.621, 17.731], [1.21, 1.916, 23.54], [7.732, 7.689, 19.142], [1.209, 3.383, 22.148], [1.211, 7.166, 23.535], [10.172, 6.747, 18.886], [9.96, 4.671, 20.355], [1.683, 2.748, 17.885], [6.469, 0.625, 23.913], [4.712, 3.377, 22.146], [2.962, 5.874, 23.9], [9.965, 9.753, 22.442], [8.208, 5.909, 21.958], [2.961, 4.496, 22.436], [8.21, 3.382, 22.15], [1.204, 5.907, 21.955], [6.044, 6.216, 15.703], [3.015, 4.568, 20.28], [2.38, 7.32, 19.385], [6.417, 8.979, 18.42], [2.985, 9.865, 20.294], [2.962, 8.314, 23.966], [5.699, 2.332, 19.578], [4.356, 6.178, 16.709], [6.595, 4.818, 20.316], [6.463, 5.874, 23.914], [3.049, 9.772, 16.168], [6.462, 8.315, 23.972], [3.552, 1.008, 15.226], [6.468, 9.749, 22.444], [8.22, 0.658, 21.96], [1.182, 0.408, 19.864], [8.404, 5.824, 19.651], [6.461, 4.5, 22.441], [4.905, 7.622, 18.072], [9.96, 3.067, 23.968], [2.962, 0.624, 23.908], [8.214, 7.163, 23.542], [2.961, 3.065, 23.966], [2.596, 7.367, 16.676], [3.168, 2.181, 16.713], [1.214, 8.633, 22.144], [9.959, 5.875, 23.91], [2.965, 9.749, 22.441], [8.092, 4.906, 17.932], [6.043, 0.164, 12.913], [6.292, 3.717, 14.32], [0.459, 2.836, 16.225], [3.157, 5.067, 15.546], [9.897, 10.057, 20.258], [1.817, 2.752, 12.182], [9.696, 8.742, 17.906], [1.785, 8.66, 14.879], [4.245, 4.971, 13.17], [7.657, 7.608, 14.555], [2.798, 1.815, 19.407], [5.608, 0.696, 15.095], [4.677, 10.163, 18.193], [9.567, 0.619, 15.69], [0.404, 5.29, 15.842], [8.342, 3.836, 12.878], [2.778, 0.823, 11.432], [8.254, 1.527, 19.718], [8.586, 5.133, 15.111], [1.269, 9.762, 18.199]]}, "structure_after_r2SCAN": {"cell_angstrom": [10.5, 10.5, 29.0], "elements": "O O Si O O O O Si Si O O Si O O O Si O O Si Si Si O O Si O O O Si O O Si Si O O O O O Si Si O O O Si Si O O Si O O Si O O O O O O O O O Si O Si Si O O O O Si Si O O Si O Hf O Hf O Hf Hf O O Hf Hf O O O O Hf O O O O O O O Hf O Hf O Hf O Hf O O Hf O O Hf O O O Hf O Hf O O O O O Hf O O O Hf O O O O Hf Hf O Hf Hf Hf O O O Hf O O O O O Hf O Ce O O O O Pm Pm Ce O Pm O O O O Pm Pm O Pm O O", "tags": "011101000101001110010010000011001100010010101110111010100001101011110111112211121121222211222112111112122111222222221111121112121221121222211222111111111111111111111", "positions_angstrom": [[2.293, 9.936, 7.004], [8.211, 0.479, 9.404], [5.641, 8.153, 11.164], [1.676, 9.175, 11.886], [10.026, 10.475, 7.209], [10.611, 7.83, 15.321], [7.614, 9.796, 5.901], [3.198, 8.731, 6.41], [0.568, 2.601, 8.477], [4.108, 2.656, 13.395], [9.346, 1.275, 5.112], [3.166, 9.956, 11.756], [1.461, 1.271, 8.485], [9.196, 4.045, 5.244], [5.874, 1.076, 10.567], [6.686, 5.838, 9.511], [8.147, 6.502, 9.779], [6.15, 9.936, 8.056], [1.002, 10.329, 7.904], [5.72, 2.796, 10.096], [3.392, 6.002, 7.286], [3.493, 7.612, 7.563], [6.039, 3.2, 11.757], [0.441, 7.893, 5.61], [5.853, 1.203, 6.094], [0.282, 7.858, 7.251], [1.754, 5.787, 7.353], [6.083, 5.442, 6.552], [5.681, 6.692, 10.491], [6.647, 9.26, 10.459], [0.398, 6.431, 8.062], [9.341, 2.633, 6.033], [10.385, 2.696, 13.418], [4.109, 2.962, 9.976], [2.081, 8.043, 5.338], [0.166, 2.857, 6.935], [4.703, 9.292, 5.928], [3.064, 4.14, 9.562], [6.062, 10.117, 6.44], [10.09, 9.16, 5.028], [2.628, 4.741, 10.963], [6.029, 2.026, 8.555], [3.15, 5.583, 13.668], [9.2, 10.286, 5.804], [0.934, 9.377, 9.256], [1.604, 3.681, 8.995], [0.451, 9.403, 10.798], [9.614, 5.577, 7.466], [8.256, 1.815, 11.68], [5.259, 3.76, 13.062], [9.88, 2.507, 9.616], [6.267, 6.156, 7.995], [4.184, 8.882, 11.03], [4.55, 5.86, 6.085], [10.308, 0.36, 11.084], [10.116, 6.56, 5.098], [7.469, 5.895, 5.778], [5.995, 3.833, 6.556], [8.076, 2.392, 7.013], [6.635, 0.09, 9.445], [3.868, 10.123, 13.244], [9.087, 5.544, 5.889], [9.14, 1.296, 10.454], [3.85, 4.76, 8.256], [9.797, 8.282, 11.108], [1.758, 4.756, 13.56], [9.285, 5.852, 11.992], [9.492, 6.725, 10.664], [6.465, 2.39, 7.038], [6.6, 4.228, 9.7], [0.262, 6.422, 9.653], [0.456, 1.899, 14.724], [0.525, 2.097, 18.556], [4.981, 0.944, 19.375], [5.14, 0.901, 21.482], [8.632, 2.162, 23.061], [7.902, 2.583, 15.999], [1.689, 6.021, 19.303], [3.476, 8.979, 17.748], [6.878, 3.314, 23.49], [2.826, 7.17, 13.538], [7.987, 0.628, 15.606], [10.378, 4.748, 21.958], [1.774, 4.96, 17.533], [5.14, 6.15, 21.476], [10.385, 0.872, 23.435], [1.629, 0.906, 21.477], [5.134, 7.41, 23.058], [8.267, 0.26, 17.628], [6.271, 8.25, 12.677], [10.388, 8.563, 23.488], [8.636, 8.878, 21.674], [5.137, 8.877, 21.669], [6.747, 10.276, 19.782], [1.877, 1.251, 14.218], [5.133, 2.163, 23.061], [7.752, 8.973, 16.115], [5.323, 4.306, 19.213], [8.069, 10.08, 13.724], [7.438, 4.522, 15.987], [5.552, 4.797, 17.306], [1.63, 2.163, 23.06], [8.147, 7.893, 18.745], [1.629, 3.63, 21.668], [1.631, 7.414, 23.054], [10.568, 7.012, 18.514], [10.383, 4.878, 19.893], [2.047, 3.019, 17.512], [6.889, 0.872, 23.432], [5.132, 3.624, 21.666], [3.382, 6.121, 23.42], [10.385, 10.0, 21.961], [8.628, 6.156, 21.477], [3.381, 4.744, 21.956], [8.63, 3.629, 21.67], [1.624, 6.154, 21.474], [6.462, 6.426, 15.34], [3.416, 4.78, 19.776], [2.807, 7.532, 18.938], [6.827, 9.144, 18.013], [3.412, 10.082, 19.796], [3.382, 8.56, 23.486], [6.185, 2.528, 19.112], [4.776, 6.385, 16.321], [6.997, 5.052, 19.85], [6.883, 6.121, 23.434], [3.337, 10.022, 15.831], [6.882, 8.562, 23.491], [3.912, 1.205, 14.905], [6.888, 9.996, 21.964], [8.64, 0.905, 21.479], [1.582, 0.598, 19.383], [8.828, 6.034, 19.231], [6.881, 4.747, 21.96], [5.297, 7.821, 17.691], [10.38, 3.314, 23.488], [3.382, 0.871, 23.428], [8.634, 7.41, 23.062], [3.381, 3.312, 23.486], [3.031, 7.615, 16.238], [3.516, 2.423, 16.338], [1.634, 8.88, 21.664], [10.379, 6.122, 23.43], [3.385, 9.996, 21.961], [8.54, 5.068, 17.533], [6.424, 0.136, 12.674], [6.506, 3.926, 14.084], [0.763, 3.019, 15.891], [3.556, 5.278, 15.222], [10.277, 10.291, 19.79], [2.04, 2.81, 12.116], [10.032, 8.919, 17.51], [2.069, 8.814, 14.604], [4.492, 5.17, 12.835], [8.086, 7.652, 14.259], [3.205, 2.029, 18.974], [6.007, 0.868, 14.706], [5.123, 10.386, 17.714], [9.999, 0.715, 15.314], [0.629, 5.422, 15.485], [8.5, 3.858, 12.752], [2.823, 0.879, 11.184], [8.733, 1.649, 19.297], [8.891, 5.244, 14.759], [1.6, 9.896, 17.767]]}, "notes_on_the_results": {"known_limit": "Where our DFT code holds a lanthanide's 4f shell in the core, it uses pslibrary's PAW files with an added f projector. That projector was set by agreement with VASP, so a repeat in VASP isn't wholly independent. "}, "run_times": ["melt and quench of 2 cells with the learned potential PET-MAD, 64 runs (165 atoms): 2,588 to 6,067 s each on 4 vCPUs (AMD EPYC, Intel Xeon).", "r²SCAN relaxation in our DFT code, 128 runs (165 atoms): 529 to 2,604 s each on 16 vCPUs (AMD EPYC, Intel Xeon).", "HSE06 single point in our DFT code, 4 runs (165 atoms): 817 to 1,322 s each on 16 vCPUs (AMD EPYC, Intel Xeon)."]}